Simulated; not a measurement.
{"formula": "In", "space_group": "I4/mmm", "property": "sound speeds, the Debye temperature, and rough estimates of the thermal conductivity", "method": {"name": "Christoffel's equation for sound, starting from the crystal as relaxed in r²SCAN", "program": "VASP 6.6.1", "run_in": "r²SCAN", "by_quantity": ["Debye temperature, longitudinal speed of sound, transverse speed of sound: r²SCAN, from the elastic constants"], "in_general": "The elastic constants, from strained cells in the ground state's own method, give the speeds and the Debye temperature. Cahill's model gives the conductivity of a glass, and Slack's formula a rough one for the crystal, with no scattering calculated and the anharmonicity guessed from Poisson's ratio. In our test on 51 measured crystals, with r²SCAN's elastic constants, Slack's was typically off by a factor of 2.6, either way. The ground state's own program gives the stresses. Our own scripts fit the elastic constants to them, and apply the published formulas."}, "structure": {"cell": {"a": 3.174, "c": 5.23}, "sites": [["In", "2a", 0, 0, 0]], "relaxed_in": "r²SCAN", "starting_structure": "a measured one from the Crystallography Open Database"}, "values": {"longitudinal_sound_speed_of_a_polycrystal_in_km/s": 2.61, "shear_sound_speed_of_a_polycrystal_in_km/s": 0.89, "Debye_mean_of_the_sound_speeds_in_km/s": 0.9, "highest_sound_speed_in_any_direction_in_km/s": 3.07, "lowest_sound_speed_in_any_direction_in_km/s": 0.5, "acoustic_impedance_of_a_polycrystal_in_MRayl": 18.9, "Debye_temperature_from_the_elastic_constants_in_K": 91, "least_lattice_thermal_conductivity_at_300_K_by_Cahill's_model_in_W/(m_K)": 0.27, "lattice_thermal_conductivity_at_300_K_by_Slack's_formula_in_W/(m_K)": null}, "notes_on_the_results": {"notes": ["Sound, from the elastic constants by VASP's r²SCAN: in a polycrystal 2.61 km/s lengthwise and 0.89 in shear, from a bulk modulus of 41.7 GPa, a shear modulus of 5.7 GPa and a density of 7.24 g/cm³. Its acoustic impedance is 18.9 MRayl.", "The three waves' speeds in km/s are 3.07, 1.08 and 0.50 along a; 2.51, 0.50 and 0.50 along c. Over all directions they range from 0.50 to 3.07.", "Debye temperature: 91 K, from a mean speed of 0.90 km/s, which is over the single crystal's directions and weights the slowest waves most.", "Cahill's model gives 0.27 W/(m K) at 300 K for the conductivity that its lattice would have as a glass, which is roughly the least that it could have.", "In r²SCAN it is a metal, whose electrons carry and scatter heat, so Slack's estimate is left out."]}, "run_times": {"this_calculation": ["The learned potential PET-OMat, finite-difference Hessian to precondition DFT's relaxation, 4 runs (1 atom): 1 s each on 4 vCPUs (AMD EPYC), summing to 4 s.", "VASP, r²SCAN relaxation in a fixed cell for the elastic constants (1 atom, 26×26×26 k-mesh, 1 step): 3.3 min on 32 vCPUs (AMD EPYC).", "VASP, r²SCAN relaxation in a fixed cell for the elastic constants, 3 runs (1 atom, 26×26×26 k-mesh, 1 step): 1.9 to 4.7 min each on 16 vCPUs (AMD EPYC), summing to 8.8 min.", "Together these used 4.1 vCPU-hours."]}}